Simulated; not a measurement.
{"formula": "Ni2RuZnC", "space_group": "P4/mmm", "property": "band gap", "method": {"name": "HSE06, without phonons or spin–orbit coupling", "program": "dft", "known_error": "In our tests HSE06 closed several narrow gaps, of up to 0.3 eV, and an optical one of 0.75 eV. A zero can also be false where the real crystal has a lower symmetry."}, "values": {"band_gap_eV": 0.0}, "structure": {"cell": {"a": 3.757, "c": 3.952}, "sites": [["Ni", "2e", 0, 0.5, 0.5], ["Ru", "1a", 0, 0, 0], ["Zn", "1c", 0.5, 0.5, 0], ["C", "1b", 0, 0, 0.5]], "relaxed_in": "r²SCAN", "starting_structure": "a calculated one from the Alexandria database"}, "ground_state": {"method": "r²SCAN", "program": "dft", "energy_above_hull_meV_per_atom": 93, "band_gap_eV": 0.0, "magnetic_order": "none"}, "run_times": {"this_property": ["HSE06 single point with band energies (5 atoms, 250 k-points, bands at 10 k-points): 10 s on 16 vCPUs (AMD EPYC)."]}}